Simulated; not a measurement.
{"formula": "CaSnF6", "space_group": "R-3", "property": "point defect", "of": {"defect": "interstitial H"}, "method": {"name": "HSE06 supercell at one k-point, with the atoms held where r²SCAN left them after a search in PBEsol, and corrected for its size", "program": "VASP 6.6.1, with our DFT code for the band gap and the permittivities, and pydefect 0.10.1 for the correction", "known_error": "Hydrogen's levels were 0.09 eV from measured ones on average in eight semiconductors, though in wide gaps it came out deep where a shallow state is also seen."}, "notes": ["Charges from +1 to −1 were calculated, in a supercell of 48 atoms whose images lie 10.0 Å apart. There, at one mean-value k-point, away from Γ, VASP relaxed ten defect structures with PBEsol, and then, with r²SCAN, the best at each charge that the defect held. A relaxation stops, often at its first step in the second functional, once it is predicted to gain under 4 meV more in the first or 8 meV in the second, and that gain is counted. One that runs out of steps may have up to 50 meV left. The size correction (after Kumagai and Oba) uses a static permittivity of 4.6 to 4.9 by axis.", "VASP then ran HSE06 on three of the defect's structures and on the perfect cell, with the atoms held. Those are the states that were stable in r²SCAN or might become so, and the hybrid hasn't tested any other charge. The valence-band top is the perfect cell's highest level, moved by r²SCAN's step from its k-point to the true top, and the gap of 8.1 eV is HSE06's by our DFT code. These values leave out spin–orbit coupling, which hardly changes the ground state's gap.", "Only its likeliest places were calculated, so a lower one may have been missed. Only the nearest neighbours are listed, so longer bonds may be left out.", "The remaining notes are on the crystal's structure and ground state.", "The gap of a halide in r²SCAN is typically 25 to 35% too narrow, by our tests."], "caution": "Some of these results are doubtful; see the notes after them.", "values": {"host_band_gap_eV": 8.15, "stable_charges": [1, -1], "further_charges_may_be_stable": true, "transition_levels": [{"charges": "+1/-1", "above_valence_band_eV": 6.35, "below_conduction_band_eV": 1.8}]}, "structure": {"cell": {"a": 5.678, "c": 14.707}, "sites": [["Ca", "3a", 0, 0, 0], ["Sn", "3b", 0, 0, 0.5], ["F", "18f", 0.0237, 0.4214, 0.2442]], "relaxed_in": "r²SCAN", "starting_structure": "a calculated one from the Materials Project"}, "ground_state": {"method": "r²SCAN", "program": "our DFT code", "energy_above_hull_meV_per_atom": 0, "magnetic_order": "none"}, "notes_on_the_results": {"notes": ["As the Fermi level rises through the gap, the defect's charge goes from +1 to −1. (+1/−1) lies 6.35 eV above the valence-band top and 1.80 eV below the conduction-band bottom. It takes more than one electron at once, but there the charge 0 lies 0.05 eV higher, so near that a negative U isn't shown.", "Counting from the valence-band top, the study from r²SCAN's energies, in the same gap, has (+1/−1) at 6.23 eV.", "At a charge of +1, it has 2 F at 1.13 to 1.18 Å. At a charge of −1, it has 1 Sn at 1.69 Å.", "HSE06 often makes so wide a gap too narrow, by a few tenths of an eV or, in the widest, by over 2 eV, so levels may lie further from one edge or both than is given, and one just inside the true gap may be missed."]}, "run_times": {"this_property": ["Our DFT code, r²SCAN single point (8 atoms, 4×4×4 k-mesh): 5 s on 4 vCPUs (AMD EPYC).", "Our DFT code, HSE06 single point (8 atoms, 50 k-points): 15 s on 16 vCPUs (AMD EPYC).", "Our DFT code, r²SCAN single point with band energies (8 atoms, 5×5×5 k-mesh, bands at 4 k-points): 6 s on 4 vCPUs (AMD EPYC).", "Our DFT code, r²SCAN DFPT Γ-point phonons, permittivity and Born charges with their ground state (8 atoms, 4×4×4 k-mesh, further k-points of its own for the field's response): 10 s on 16 vCPUs (AMD EPYC).", "pydefect, finite-size charge corrections, 13 runs: 2 to 3 s each on 4 vCPUs (AMD EPYC), summing to 33 s.", "Its runs, timed or not, include those on the perfect crystal, and the semilocal search for the defect's structures."]}}